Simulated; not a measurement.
{"formula": "NaMgF3", "space_group": "Cmcm", "property": "refractive index and optical absorption", "method": {"name": "r²SCAN by independent particles, moved to HSE06's gap, without excitons, local fields, phonons or spin–orbit coupling", "program": "dft", "known_error": "In our tests on 54 crystals with direct gaps over 1.2 eV, it missed the refractive index measured below the gap by 3% on average, while Abbe numbers were about a quarter too high, and absorption near the edge was often only half the measured."}, "notes": ["The onsets rest on HSE06's gap, which is too narrow in such halides, and leave out excitons, which lower a real edge and so take back part of that error. In our tests on five, that gap lay from 1.5 eV under the measured edge of absorption to 0.3 above it.", "The remaining notes are on the crystal's structure and ground state.", "A real form can lie above another if it is made at high pressure or temperature. DFT can also misrank two forms, as r²SCAN puts rutile above anatase, and hcp Co above bcc.", "The gap of a halide in r²SCAN is typically 25 to 35% too narrow, by our tests."], "structure": {"cell": {"a": 2.987, "b": 9.963, "c": 7.326}, "sites": [["Na", "4c", 0, 0.2561, 0.25], ["Mg", "4a", 0, 0, 0], ["F", "4c", 0, 0.9282, 0.25], ["F", "8f", 0, 0.3728, 0.5578]], "relaxed_in": "r²SCAN", "starting_structure": "a calculated one from the Materials Project"}, "values": {"refractive_index_at_long_wavelengths": 1.36, "electronic_permittivity": 1.86, "refractive_index_at_589_nm": 1.37, "refractive_index_at_589_nm_by_polarisation": {"along a": 1.37, "along b": 1.37, "along c": 1.36}, "birefringence_at_long_wavelengths": 0.008, "birefringence_at_589_nm": 0.009, "abbe_number": 120, "onset_of_direct_absorption_at_1_per_μm_eV": 9.3, "onset_above_band_gap_eV": 0.05, "onset_of_direct_absorption_at_10_per_μm_eV": 9.8, "direct_absorption_at_589_nm_per_μm": 0, "efficiency_of_an_ideal_solar_cell_0.5_μm_thick_by_direct_absorption_percent": 0.0}, "measured": ["Measured on NaMgF3 (neighborite): refractive index 1.364 (at 589 nm, single value for anisotropic crystal).", "Measured on NaMgF3 (neighborite, Pnma): refractive index 1.364 (at 589 nm, mean index).", "Measured on NaMgF3 (Pnma): refractive index 1.364 (at 589 nm, 298 K, mean refractive index in sodium light).", "Measured on NaMgF3 (neighborite, Pnma): refractive index 1.364 (at 589 nm, mean, nearly isotropic).", "Measured on NaMgF3 (neighborite, Pnma): size of the birefringence 0.003 (at 589 nm)."], "ground_state": {"method": "r²SCAN", "program": "dft", "energy_above_hull_meV_per_atom": 28, "magnetic_order": "none"}, "notes_on_the_results": {"notes": ["Every transition is moved up by 1.34 eV, which makes the least direct gap 9.26 eV, as in HSE06. That is also its band gap.", "The transition across r²SCAN's least direct gap, at Γ, is allowed: its Kane energy 2|p|²/m is 2.29 eV, as a mean over polarisations (0.00 along a, 0.00 along b and 6.9 along c). Another strong transition lies only 0.11 eV higher, and isn't counted.", "Some polarisation reaches 1 per μm at 9.26 eV, and at 9.48 eV all of them do, a spread of 0.22 eV. By axis, it is first reached at 9.37 eV along a, 9.48 eV along b and 9.26 eV along c.", "The remaining notes are on the crystal's structure and ground state.", "The crystal lies 28 meV per atom above another structure of this formula, a measured one (COD 9010943) in space group Pnma."]}, "run_times": {"this_property": ["HSE06 single point with band energies (10 atoms, 81 k-points, bands at 6 k-points): 16 s on 16 vCPUs (AMD EPYC).", "r²SCAN single point with independent-particle optics, 2 runs (10 atoms, 160 k-points): 9 s (1 k-point for the optics, 22 empty bands) and 2.8 min (32 empty bands) on 4 vCPUs (AMD EPYC).", "Together these used 16 vCPU-minutes."]}}